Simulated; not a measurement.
{"formula": "BaNiGe", "space_group": "P2_13", "property": "orbital make-up of the electronic states", "method": {"name": "r²SCAN, with Löwdin's projections of the states", "program": "our DFT code", "known_error": "In our tests on 61 crystals, our DFT code and VASP agreed within 0.05 eV on a centre and 1 point on a share nine times in ten, but another choice of orbitals often changes a share by 10 to 60% of itself, and typically moves a centre by 0.1 eV, or by 0.3 for an early metal's d and 0.7 for a metal's p."}, "notes": ["Our DFT code projects the states on free atoms' orbitals, made orthogonal by Löwdin's method, and our own script averages over energy, so counts and shares are approximate.", "A shell's centre is the mean energy of the middle 80% of its filled states, over all its element's atoms, and its marks are the means around their 10% and 90% points. Its count includes its share of the bonds, so a formally empty shell has one too.", "Energies are from the Fermi level, and states are counted down to −12 eV, or −17 for Ba 5p, Ge 4s and Ge 4p. A shell may have gaps between its marks, so its centre is a mean and needn't be a level. Weight in a distant band can pull a mark far out, and the centre too.", "Densities of states are of both spins, and are converged to about 5%, except beside narrow peaks and in dips. Those at the Fermi level are averaged over about 0.1 eV, so beside a steep edge they take in its tail.", "The rest of the states lies in shells that aren't named, such as most elements' outer s, or in no orbital, as between the atoms. Most metals' empty p shells aren't projected on, so their neighbours' counts and shares take in part of that weight.", "The empty d shell of Ba is projected on for the shares, and not for the counts.", "The d shell of Ba is wide enough to take in part of the neighbours' states, so its weight at the Fermi level can be too high.", "These states are calculated without spin–orbit coupling, which would split Ba 5p."], "structure": {"cell": {"a": 6.565}, "sites": [["Ba", "4a", 0.1042, 0.1042, 0.1042], ["Ni", "4a", 0.8464, 0.8464, 0.8464], ["Ge", "4a", 0.4014, 0.4014, 0.4014]], "relaxed_in": "r²SCAN", "starting_structure": "a calculated one from the Open Quantum Materials Database"}, "values": {"filled_shells": {"Ba 5p": {"electrons_per_atom": 6.0, "centre_eV": -13.61, "lower_mark_eV": -14.0, "upper_mark_eV": -12.9}, "Ni 3d": {"electrons_per_atom": 9.0, "centre_eV": -1.68, "lower_mark_eV": -2.7, "upper_mark_eV": -0.9}, "Ge 4s": {"electrons_per_atom": 1.6, "centre_eV": -8.38, "lower_mark_eV": -9.0, "upper_mark_eV": -5.8}, "Ge 4p": {"electrons_per_atom": 3.6, "centre_eV": -2.3, "lower_mark_eV": -4.3, "upper_mark_eV": -0.5}}, "states_at_the_fermi_level_per_eV_per_atom": 0.24, "mean_states_per_eV_per_atom_in_ranges_from_the_fermi_level": {"−1.5 to 0 eV": 1.34, "−0.3 to 0 eV": 0.43, "0 to 0.3 eV": 0.17, "0 to 1.5 eV": 0.47}, "shares_at_the_fermi_level_percent": {"Ge 4p": 33, "Ni 3d": 31, "Ba 5d": 27, "Ge 4s": 1, "the rest": 8}, "states_at_the_fermi_level_per_eV_per_atom_of_its_element": {"Ba 5d": 0.19, "Ni 3d": 0.22, "Ge 4s": 0.01, "Ge 4p": 0.24}}, "ground_state": {"method": "r²SCAN", "program": "our DFT code", "energy_above_hull_meV_per_atom": 0, "magnetic_order": "none"}, "notes_on_the_results": {"notes": ["Within 1.5 eV of the Fermi level the density of states, per eV and atom and averaged over about 0.1 eV, is highest (5.17) at −1.45 eV. It stays above half of that from −1.63 to −1.32 eV, which reaches beyond those 1.5 eV. Within 1.5 eV of the Fermi level it is lowest (0.15) at +0.25 eV."]}, "run_times": {"this_property": ["Our DFT code, r²SCAN single point with density of states, 2 runs (12 atoms, 6×6×6 k-mesh, 10×10×10 k-mesh for the density of states): 30 to 33 s each on 16 vCPUs (AMD EPYC).", "Of these, the runs added for the analysis of the shells (methods run: r²SCAN) used 8.8 vCPU-minutes.", "Of these, the runs added for the analysis of the Fermi level (methods run: r²SCAN) used 8.0 vCPU-minutes.", "A calculation may also rest on runs that weren't added for it."]}}